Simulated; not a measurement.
{"formula": "BaPd4SnAs2", "space_group": "P4/mmm", "property": "plasma frequency and Fermi velocity", "method": {"name": "r²SCAN", "program": "The DFT code and BoltzTraP2 26.3.1", "known_error": "In our tests on 28 metals, its plasma frequencies missed the measured ones by 13% in the median and were mostly too high, most of all in the magnets Fe and FeSn, at 1.7 and 2.6 times the measured."}, "notes": ["BoltzTraP2 interpolated the bands from 126 irreducible k-points. The sums over the Fermi surface are at 300 K, without spin–orbit coupling. The plasma frequency is Drude's, unscreened. All electrons are taken to have one mean free path λ, which isn't calculated. Correlations that make electrons heavier are left out."], "values": {"plasma_frequency_eV": 4.29, "rms_fermi_velocity_1e5_m_per_s": 5.48, "resistivity_times_mean_free_path_1e-16_ohm_m2": 15.3, "lowest_plasma_frequency_eV": 3.4, "highest_plasma_frequency_eV": 4.67, "resistivity_times_mean_free_path_along_best_axis_1e-16_ohm_m2": 13.0, "resistivity_times_mean_free_path_along_worst_axis_1e-16_ohm_m2": 24.2}, "structure": {"cell": {"a": 4.452, "c": 8.267}, "sites": [["Ba", "1a", 0, 0, 0], ["Pd", "4i", 0, 0.5, 0.3184], ["Sn", "1b", 0, 0, 0.5], ["As", "2h", 0.5, 0.5, 0.1671]], "relaxed_in": "r²SCAN", "starting_structure": "a calculated one from the Alexandria database"}, "ground_state": {"method": "r²SCAN", "program": "dft", "energy_above_hull_meV_per_atom": 77, "magnetic_order": "none"}, "notes_on_the_results": {"notes": ["The plasma frequency is 4.67 eV in the ab plane and 3.40 along c, with a root mean square of 4.29. On their own k-mesh, these sums have 0.48 states per eV and atom at the Fermi level.", "The resistivity times λ is 13.0 × 10⁻¹⁶ Ω m² in the ab plane and 24.2 along c, with a harmonic mean of 15.3."]}, "run_times": {"this_property": ["r²SCAN single point with band energies, 2 runs (8 atoms, 294 k-points): 16 s (bands at 56 k-points) and 16 s (bands at 126 k-points) on 4 vCPUs (AMD EPYC).", "r²SCAN single point with band energies (8 atoms, 294 k-points, bands at 320 k-points): 12 s on 16 vCPUs (Intel Xeon).", "BoltzTraP2, band interpolation and Boltzmann transport, 2 runs (8 atoms, 5 bands): 6 s (126 irreducible k-points) and 7 s (56 irreducible k-points) on 4 vCPUs (AMD EPYC).", "Together these used 6.2 vCPU-minutes."]}}